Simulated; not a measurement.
{"material": "C2/m TaTe₂(20-1) on P6₃/mmc Ti₃SiC₂(0001)", "family": "joints between two conductors", "design": {"substrate": "Ti3SiC2", "film": "TaTe2", "fit": 1}, "method": "One abrupt interface between two stoichiometric slabs in vacuum, at 0 K, with the film strained to the substrate. Indices are on the axes of each space group's standard setting. Each crystal was relaxed beforehand in r²SCAN+rVV10 in VASP. The learned potential PET-MAD ranked its faces and endings, and with D3 chose the arrangement, and but for magnetic metals and some other magnets set the film's thinning and inner displacements and each slab's far face, which DFT holds as they are. r²SCAN+rVV10 in our DFT code (PAW, 480 eV, dipole correction) relaxed up to 6 Å on each side of the interface, and the same atoms of each slab alone, for up to three pairs of endings. The values are those of the pair with the highest work of separation less the cost of its two cuts, which is the potential's less what the bare slabs gain in DFT.", "check_against_measurements": {"summary": "The works were compared with published values for 30 pairs. The 6 pairs of solid elements, whose values rest on estimated surface energies, were 0.27 J/m² off (root mean square), but the 24 of a metal on a carbide, nitride or boride, mostly measured as liquid drops and then raised by 28% (the median by which the solid metals' calculated surface energies exceed their liquids' measured surface tensions), were 1.3 J/m² too high on average, and their differences hardly beat predicting none (1.15 against 1.26 J/m²). The work functions of 41 faces, nearly all of elements, were 0.31 eV off, and 0.11 eV too low on average. Works between other compounds, and the distance, are unchecked. About a fifth of the library was added after this comparison: most of its magnets, ordered alloys and semimetals, every crystal of over 24 atoms, and those with Pr, Nd or a noble gas.", "properties": {"work of separation": {"bar": "missed, with an error in a change of 1.18 J/m², against a bar of 0.45 and 1.44 for predicting no change", "least_change_taken_as_resolved": "1.45 J/m²"}, "contact potential": {"bar": "missed, with an error in a change of 0.41 eV, against a bar of 0.30 and 0.82 for predicting no change", "least_change_taken_as_resolved": "0.45 eV"}}}, "warnings": ["Nothing tests how far the two crystals would react in time, or whether this interface could be grown. Other faces, endings or oxygen contents can give very different values."], "substrate": {"formula": "Ti3SiC2", "space_group": "P6_3/mmc", "lattice_lengths_A": [3.066, 3.066, 17.651], "face": "(0001)", "cells_in_the_ending": 1, "outer_planes_before_relaxing": "Ti, C at 1.1 Å, Ti at 2.4 Å", "on_the_relaxed_bare_face": "each element's outermost atom lies at a depth of 0.0 Å for Ti, 1.0 Å for C and 6.8 Å for Si", "bare_work_function_eV": 4.83}, "film": {"formula": "TaTe2", "space_group": "C2/m", "lattice_lengths_A": [14.91, 3.671, 9.456], "face": "(20-1)", "cells_in_the_ending": 1, "outer_planes_before_relaxing": "Te₂, Te at 0.6 Å, Ta₃ at 2.0 Å", "on_the_relaxed_bare_face": "each element's outermost atom lies at a depth of 0.0 Å for Te and 1.9 Å for Ta", "note": "The lattice lengths are the unstrained crystal's, and the bare levels the strained film's.", "bare_work_function_eV": 4.97}, "fit": "3 cells of TaTe₂(20-1) on 13 of Ti₃SiC₂(0001), with [1-32] along [7-5-20], in 105.8 Å² and 210 atoms; the film is strained by +0.4% and −1.1% in the plane and +0.2% along its normal", "values": {"work_of_separation_J_per_m2": 2.19, "shortest_distance_across_A": 2.67, "contact_potential_eV": 0.14}, "standard_errors": {}, "definitions": {"work_of_separation_J_per_m2": "The energy to part the interface into two relaxed slabs, with the film still strained.", "shortest_distance_across_A": "The shortest distance between an atom of the substrate and one of the film.", "contact_potential_eV": "The film's work function less the substrate's, on the bare faces that join."}, "search": ["the learned potential PET-MAD, with D3's dispersion, relaxed 64 placings of 2 pairs of endings, and has a work of separation of 2.69 J/m² for this one", "Ti₃SiC₂ ends, before relaxing and in one cell of its face, in Ti, C at 1.1 Å, Ti at 2.4 Å", "TaTe₂ ends, before relaxing and in one cell of its face, in Te₂, Te at 0.6 Å, Ta₃ at 2.0 Å"], "other_endings": [], "bonding": "shortest distance across 2.67 Å (Te–Ti, the film's atom first); contacts within 1.17 times their covalent radii and 0.7 Å of both atoms' shortest: Te–Ti 19.8 per nm² at 2.67–3.38 Å", "structure": {"cell_A": [[-3.066, 10.621, 0.0], [-7.665, -7.966, 0.0], [0.0, 0.0, 43.2]], "symbols": "Si Ti C Ti C Ti Si Ti C Ti C Ti Si Ti C Ti C Ti Si Ti C Ti C Ti Si Ti C Ti C Ti Si Ti C Ti C Ti Si Ti C Ti C Ti Si Ti C Ti C Ti Si Ti C Ti C Ti Si Ti C Ti C Ti Si Ti C Ti C Ti Si Ti C Ti C Ti Si Ti C Ti C Ti Si Ti C Ti C Ti Si Ti C Ti C Ti Si Ti C Ti C Ti Si Ti C Ti C Ti Si Ti C Ti C Ti Si Ti C Ti C Ti Si Ti C Ti C Ti Si Ti C Ti C Ti Si Ti C Ti C Ti Si Ti C Ti C Ti Si Ti C Ti C Ti Si Ti C Ti C Ti Si Ti C Ti C Ti Te Te Te Ta Ta Ta Te Te Te Te Te Te Ta Ta Ta Te Te Te Te Te Te Ta Ta Ta Te Te Te Te Te Te Ta Ta Ta Te Te Te Te Te Te Ta Ta Ta Te Te Te Te Te Te Ta Ta Ta Te Te Te", "substrate_atoms": 156, "positions_from_the_learned_potential_A": [[-6.13, -5.3, 7.18], [-6.13, -3.54, 9.32], [-4.6, -4.43, 10.44], [-6.13, -5.31, 11.71], [-6.13, -3.54, 13.0], [-4.6, -4.43, 14.11], [-6.13, -5.31, 16.13], [-4.6, -4.43, 18.16], [-6.12, -3.54, 19.25], [-6.12, -5.3, 20.53], [-4.6, -4.43, 21.89], [-6.17, -3.54, 22.91], [-7.66, -2.65, 7.18], [-7.66, -0.88, 9.32], [-6.13, -1.77, 10.44], [-7.67, -2.65, 11.71], [-7.67, -0.89, 13.0], [-6.13, -1.77, 14.11], [-7.67, -2.66, 16.13], [-6.13, -1.77, 18.16], [-7.66, -0.88, 19.25], [-7.65, -2.66, 20.52], [-6.12, -1.77, 21.86], [-7.67, -0.88, 22.81], [-9.19, 0.01, 7.18], [-9.2, 1.77, 9.32], [-7.67, 0.88, 10.44], [-9.2, 0.0, 11.71], [-9.2, 1.77, 13.0], [-7.67, 0.89, 14.11], [-9.2, 0.0, 16.13], [-7.67, 0.89, 18.16], [-9.19, 1.77, 19.25], [-9.19, 0.01, 20.53], [-7.66, 0.91, 21.85], [-9.2, 1.78, 22.88], [-4.59, -2.65, 7.18], [-4.6, -0.88, 9.32], [-3.07, -1.77, 10.44], [-4.6, -2.65, 11.71], [-4.6, -0.89, 13.0], [-3.07, -1.77, 14.11], [-4.6, -2.66, 16.13], [-3.07, -1.77, 18.16], [-4.6, -0.89, 19.26], [-4.6, -2.66, 20.57], [-3.07, -1.79, 21.88], [-4.6, -0.87, 22.97], [-6.13, 0.01, 7.18], [-6.13, 1.77, 9.32], [-4.6, 0.88, 10.44], [-6.13, 0.0, 11.71], [-6.13, 1.77, 13.0], [-4.6, 0.89, 14.11], [-6.13, 0.0, 16.13], [-4.6, 0.89, 18.16], [-6.13, 1.77, 19.25], [-6.12, 0.0, 20.54], [-4.6, 0.89, 21.85], [-6.11, 1.76, 22.88], [-7.66, 2.66, 7.18], [-7.66, 4.43, 9.32], [-6.13, 3.54, 10.44], [-7.67, 2.66, 11.71], [-7.67, 4.43, 13.0], [-6.13, 3.54, 14.11], [-7.67, 2.66, 16.13], [-6.13, 3.54, 18.16], [-7.66, 4.43, 19.26], [-7.66, 2.67, 20.54], [-6.13, 3.55, 21.86], [-7.68, 4.42, 22.91], [-3.06, 0.01, 7.18], [-3.07, 1.77, 9.32], [-1.53, 0.88, 10.44], [-3.07, 0.0, 11.71], [-3.07, 1.77, 13.0], [-1.53, 0.89, 14.11], [-3.07, 0.0, 16.13], [-1.53, 0.89, 18.16], [-3.08, 1.76, 19.25], [-3.09, -0.02, 20.54], [-1.55, 0.87, 21.77], [-3.03, 1.76, 22.85], [-4.59, 2.66, 7.18], [-4.6, 4.43, 9.32], [-3.07, 3.54, 10.44], [-4.6, 2.66, 11.71], [-4.6, 4.43, 13.0], [-3.07, 3.54, 14.11], [-4.6, 2.66, 16.13], [-3.07, 3.54, 18.16], [-4.61, 4.43, 19.25], [-4.61, 2.66, 20.54], [-3.08, 3.54, 21.79], [-4.59, 4.4, 22.92], [-6.13, 5.32, 7.18], [-6.13, 7.08, 9.32], [-4.6, 6.2, 10.44], [-6.13, 5.31, 11.71], [-6.13, 7.08, 13.0], [-4.6, 6.2, 14.11], [-6.13, 5.31, 16.13], [-4.6, 6.2, 18.16], [-6.13, 7.08, 19.26], [-6.13, 5.32, 20.57], [-4.59, 6.18, 21.86], [-6.12, 7.07, 22.96], [-7.66, -7.96, 7.18], [-7.66, -6.19, 9.32], [-9.2, 3.54, 10.44], [-7.67, -7.97, 11.71], [-7.67, -6.2, 13.0], [-9.2, 3.54, 14.11], [0.0, 0.0, 16.13], [-9.2, 3.54, 18.16], [-7.66, -6.2, 19.25], [-10.73, 2.64, 20.52], [-9.19, 3.54, 21.83], [-7.68, -6.18, 22.76], [-1.53, 2.66, 7.18], [-1.53, 4.43, 9.32], [-7.67, -4.43, 10.44], [-1.53, 2.66, 11.71], [-1.53, 4.43, 13.0], [-7.67, -4.43, 14.11], [-1.53, 2.66, 16.13], [-7.67, -4.43, 18.16], [-1.53, 4.43, 19.24], [-1.55, 2.66, 20.51], [-7.69, -4.42, 21.79], [-1.55, 4.44, 22.84], [-3.06, 5.32, 7.18], [-3.07, 7.08, 9.32], [-9.2, -1.77, 10.44], [-3.07, 5.31, 11.71], [-3.07, 7.08, 13.0], [-9.2, -1.77, 14.11], [-3.07, 5.31, 16.13], [-9.2, -1.77, 18.16], [-3.07, 7.08, 19.25], [-3.07, 5.31, 20.53], [-9.2, -1.77, 21.79], [-3.07, 7.06, 22.87], [-4.59, 7.97, 7.18], [-1.53, -0.88, 9.32], [-3.07, 8.85, 10.44], [-4.6, 7.97, 11.71], [-1.53, -0.89, 13.0], [-3.07, 8.85, 14.11], [-4.6, 7.97, 16.13], [-3.07, 8.85, 18.16], [-1.54, -0.89, 19.25], [-4.61, 7.95, 20.55], [-3.05, 8.83, 21.85], [-1.53, -0.88, 22.83], [-8.67, -3.94, 36.02], [-4.48, 4.81, 35.97], [-2.51, -2.2, 35.51], [-1.81, 2.24, 34.1], [-2.51, 5.48, 34.04], [-5.75, 6.04, 33.97], [-4.54, -2.8, 32.6], [-3.09, 3.48, 32.12], [-4.0, 6.9, 32.05], [-2.66, -2.13, 29.26], [-8.57, -3.97, 29.21], [-4.57, 5.04, 28.71], [-6.33, 6.81, 27.18], [-6.67, -3.42, 27.22], [-2.23, 5.15, 27.15], [-4.07, 6.99, 25.47], [-4.67, -2.72, 25.13], [-2.94, 3.44, 25.12], [-6.11, -1.29, 36.02], [-9.59, -0.5, 35.97], [-7.62, -7.51, 35.51], [-6.92, -3.07, 34.1], [-7.62, 0.17, 34.04], [-3.19, 8.69, 33.97], [-1.98, -0.15, 32.6], [-8.2, -1.83, 32.12], [-9.11, 1.59, 32.05], [-7.67, -7.47, 28.97], [-6.11, -1.36, 29.11], [-2.2, 7.56, 28.67], [-4.11, 9.2, 27.2], [-4.07, -0.96, 27.17], [-7.61, -0.32, 27.16], [-9.28, 1.64, 25.7], [-2.21, 0.08, 25.28], [-8.14, -2.07, 25.17], [-3.56, 1.37, 36.02], [-7.03, 2.16, 35.97], [-5.06, -4.85, 35.51], [-4.36, -0.41, 34.1], [-5.06, 2.82, 34.04], [-8.3, 3.38, 33.97], [-7.09, -5.46, 32.6], [-5.65, 0.82, 32.12], [-6.55, 4.25, 32.05], [-5.05, -4.76, 29.13], [-3.46, 1.28, 28.96], [-7.07, 2.2, 28.49], [-8.83, 4.09, 27.23], [-1.43, 2.2, 27.19], [-4.62, 2.85, 27.16], [-6.54, 4.38, 25.5], [-7.07, -5.41, 25.22], [-5.7, 0.76, 25.42]], "relaxed_positions_A": [[-6.13, -5.3, 7.18], [-6.13, -3.54, 9.32], [-4.6, -4.43, 10.44], [-6.13, -5.31, 11.71], [-6.13, -3.54, 13.0], [-4.6, -4.43, 14.11], [-6.13, -5.31, 16.13], [-4.6, -4.43, 18.16], [-6.13, -3.54, 19.26], [-6.12, -5.3, 20.53], [-4.6, -4.43, 21.89], [-6.16, -3.54, 22.94], [-7.66, -2.65, 7.18], [-7.66, -0.88, 9.32], [-6.13, -1.77, 10.44], [-7.67, -2.65, 11.71], [-7.67, -0.89, 13.0], [-6.13, -1.77, 14.11], [-7.67, -2.66, 16.13], [-6.13, -1.77, 18.16], [-7.66, -0.88, 19.25], [-7.65, -2.65, 20.52], [-6.12, -1.76, 21.87], [-7.68, -0.87, 22.82], [-9.19, 0.01, 7.18], [-9.2, 1.77, 9.32], [-7.67, 0.88, 10.44], [-9.2, 0.0, 11.71], [-9.2, 1.77, 13.0], [-7.67, 0.89, 14.11], [-9.2, 0.0, 16.13], [-7.67, 0.89, 18.16], [-9.2, 1.77, 19.26], [-9.19, 0.01, 20.51], [-7.66, 0.92, 21.86], [-9.2, 1.78, 22.9], [-4.59, -2.65, 7.18], [-4.6, -0.88, 9.32], [-3.07, -1.77, 10.44], [-4.6, -2.65, 11.71], [-4.6, -0.89, 13.0], [-3.07, -1.77, 14.11], [-4.6, -2.66, 16.13], [-3.07, -1.77, 18.16], [-4.6, -0.89, 19.26], [-4.6, -2.66, 20.55], [-3.06, -1.78, 21.87], [-4.6, -0.87, 22.93], [-6.13, 0.01, 7.18], [-6.13, 1.77, 9.32], [-4.6, 0.88, 10.44], [-6.13, 0.0, 11.71], [-6.13, 1.77, 13.0], [-4.6, 0.89, 14.11], [-6.13, 0.0, 16.13], [-4.6, 0.89, 18.16], [-6.13, 1.77, 19.26], [-6.12, -0.0, 20.52], [-4.6, 0.89, 21.83], [-6.12, 1.78, 22.87], [-7.66, 2.66, 7.18], [-7.66, 4.43, 9.32], [-6.13, 3.54, 10.44], [-7.67, 2.66, 11.71], [-7.67, 4.43, 13.0], [-6.13, 3.54, 14.11], [-7.67, 2.66, 16.13], [-6.13, 3.54, 18.16], [-7.67, 4.43, 19.26], [-7.67, 2.67, 20.53], [-6.13, 3.56, 21.84], [-7.66, 4.42, 22.91], [-3.06, 0.01, 7.18], [-3.07, 1.77, 9.32], [-1.53, 0.88, 10.44], [-3.07, 0.0, 11.71], [-3.07, 1.77, 13.0], [-1.53, 0.89, 14.11], [-3.07, 0.0, 16.13], [-1.53, 0.89, 18.16], [-3.07, 1.77, 19.25], [-3.08, -0.02, 20.52], [-1.55, 0.87, 21.8], [-3.06, 1.76, 22.85], [-4.59, 2.66, 7.18], [-4.6, 4.43, 9.32], [-3.07, 3.54, 10.44], [-4.6, 2.66, 11.71], [-4.6, 4.43, 13.0], [-3.07, 3.54, 14.11], [-4.6, 2.66, 16.13], [-3.07, 3.54, 18.16], [-4.6, 4.43, 19.26], [-4.6, 2.66, 20.52], [-3.07, 3.53, 21.79], [-4.57, 4.41, 22.9], [-6.13, 5.32, 7.18], [-6.13, 7.08, 9.32], [-4.6, 6.2, 10.44], [-6.13, 5.31, 11.71], [-6.13, 7.08, 13.0], [-4.6, 6.2, 14.11], [-6.13, 5.31, 16.13], [-4.6, 6.2, 18.16], [-6.13, 7.08, 19.27], [-6.13, 5.32, 20.54], [-4.58, 6.18, 21.86], [-6.1, 7.07, 22.93], [-7.66, -7.96, 7.18], [-7.66, -6.19, 9.32], [-9.2, 3.54, 10.44], [-7.67, -7.97, 11.71], [-7.67, -6.2, 13.0], [-9.2, 3.54, 14.11], [0.0, 0.0, 16.13], [-9.2, 3.54, 18.16], [-7.66, -6.19, 19.26], [-10.73, 2.65, 20.51], [-9.2, 3.55, 21.85], [-7.69, -6.2, 22.81], [-1.53, 2.66, 7.18], [-1.53, 4.43, 9.32], [-7.67, -4.43, 10.44], [-1.53, 2.66, 11.71], [-1.53, 4.43, 13.0], [-7.67, -4.43, 14.11], [-1.53, 2.66, 16.13], [-7.67, -4.43, 18.16], [-1.53, 4.43, 19.25], [-1.54, 2.66, 20.5], [-7.68, -4.42, 21.83], [-1.55, 4.45, 22.84], [-3.06, 5.32, 7.18], [-3.07, 7.08, 9.32], [-9.2, -1.77, 10.44], [-3.07, 5.31, 11.71], [-3.07, 7.08, 13.0], [-9.2, -1.77, 14.11], [-3.07, 5.31, 16.13], [-9.2, -1.77, 18.16], [-3.07, 7.08, 19.26], [-3.06, 5.31, 20.51], [-9.19, -1.76, 21.78], [-3.04, 7.06, 22.87], [-4.59, 7.97, 7.18], [-1.53, -0.88, 9.32], [-3.07, 8.85, 10.44], [-4.6, 7.97, 11.71], [-1.53, -0.89, 13.0], [-3.07, 8.85, 14.11], [-4.6, 7.97, 16.13], [-3.07, 8.85, 18.16], [-1.53, -0.89, 19.26], [-4.6, 7.96, 20.53], [-3.05, 8.84, 21.87], [-1.52, -0.88, 22.86], [-8.43, -4.06, 36.05], [-4.24, 4.7, 35.99], [-2.27, -2.31, 35.53], [-1.57, 2.13, 34.13], [-2.27, 5.36, 34.06], [-5.51, 5.92, 33.99], [-4.3, -2.92, 32.62], [-2.85, 3.36, 32.14], [-3.76, 6.79, 32.08], [-2.54, -2.16, 29.29], [-8.39, -3.99, 29.19], [-4.47, 5.01, 28.72], [-6.31, 6.75, 27.21], [-6.35, -3.37, 27.23], [-2.09, 5.08, 27.17], [-3.99, 6.98, 25.54], [-4.52, -2.71, 25.1], [-2.83, 3.44, 25.08], [-5.88, -1.4, 36.05], [-9.35, -0.61, 35.99], [-7.38, -7.62, 35.53], [-6.68, -3.19, 34.13], [-7.38, 0.05, 34.06], [-2.96, 8.58, 33.99], [-1.75, -0.26, 32.62], [-7.96, -1.95, 32.14], [-8.87, 1.48, 32.08], [-7.47, -7.49, 28.97], [-6.0, -1.35, 29.21], [-2.04, 7.54, 28.65], [-3.99, 9.19, 27.25], [-4.08, -1.0, 27.22], [-7.41, -0.35, 27.17], [-9.15, 1.63, 25.72], [-2.11, 0.04, 25.35], [-8.04, -2.08, 25.18], [-3.32, 1.25, 36.05], [-6.8, 2.04, 35.99], [-4.83, -4.97, 35.53], [-4.12, -0.53, 34.13], [-4.82, 2.71, 34.06], [-8.07, 3.27, 33.99], [-6.86, -5.57, 32.62], [-5.41, 0.71, 32.14], [-6.31, 4.13, 32.08], [-4.93, -4.79, 29.24], [-3.33, 1.25, 28.99], [-6.88, 2.19, 28.48], [-8.6, 4.11, 27.25], [-1.34, 2.19, 27.22], [-4.4, 2.83, 27.17], [-6.37, 4.38, 25.45], [-6.9, -5.43, 25.26], [-5.55, 0.75, 25.42]], "largest_force_eV_per_A": 0.096}, "run_times": ["structure search with the learned potential PET-MAD and D3 (210 atoms): 510 s on 16 vCPUs (AMD EPYC).", "r²SCAN+rVV10 relaxation of a slab in our DFT code, 3 runs (54 to 210 atoms): 146 to 1,961 s each on 16 vCPUs (Intel Xeon).", "r²SCAN+rVV10 single point of a slab in our DFT code (210 atoms): 551 s on 60 vCPUs (Intel Xeon).", "r²SCAN+rVV10 single point of a slab in our DFT code, 2 runs (54 to 156 atoms): 78 to 365 s each on 16 vCPUs (Intel Xeon)."]}